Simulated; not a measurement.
{"property": "segregation of a dopant, solute or vacancy to a planar fault", "host": "Ag", "host_structure": "fcc", "fault": "intrinsic stacking fault on (1 1 1)", "guest": "Al on a site of Ag", "series": ["Guests on sites of Ag at the intrinsic stacking fault on (1 1 1) in fcc Ag"], "definition": "A segregation energy is that of the cell with the guest at a site, less that with it at the reference, 13.1 Å from the fault's middle. A negative one means that the fault binds the guest.", "method": "r²SCAN in VASP 6.6.1, with plane waves and PAW, in a fixed periodic cell of 132 sites, in which the faults lie 26 Å apart and the guest 10.1 Å from its images. The learned potential PET-MAD, which knows no charge, relaxed 15 starts, with the guest or its neighbours pushed off each site. r²SCAN relaxed every atom, from each ideal site, with no shake to break a start's symmetry. It took the PAW files Ag and Al, and our own optimiser moved the atoms. Any Bader charges are critic2's, on VASP's grid, and any moments are within the PAW spheres. The plane waves had a cutoff of 350 eV, with Gaussian smearing of 0.2 eV, and energies are taken to zero width. It was relaxed on 4×4×1 k-points, and its energy is on 6×6×2. Each final structure was run with and without spin, on the coarser mesh, and the lower state kept. PBEsol and RPBE repeated the main sites as single points on r²SCAN's structures, at 350 and 350 eV. The structures were scaled by 0.987 for PBEsol and 1.026 for RPBE, which brings the pure host to that functional's own volume. There is no spin–orbit coupling, and no vibration or temperature. Neighbours are listed out to 3.54 Å, or to 1.22 times the nearest one's distance if that is more. The clean fault's and the perfect crystal's values are from smaller cells, with their own meshes and cutoffs.", "known_errors": "No segregation energy has been checked directly. The changes that they imply in an intrinsic fault's energy missed their check against four measured alloys of Cu and Ag, with 5 to 10% of solute: all fell, as measured, but the median error was 75% (8 mJ/m²), and the three of Cu fell too far. Wider or longer cells, or denser k-meshes, moved the energies of ten substitutional solutes in nonmagnetic elemental metals by 0.005 eV (5%) on average, and at most by 0.02. Larger cells weren't tried in compounds. A search with three times the starts and no symmetry changed one of 13 cases drawn at random, none of them an interstitial, by over 0.01 eV. That was Ni in TiN, by 0.06, which can leave its site in several directions. A metal's expansion is an estimate, corrected by the finer mesh's stress and a guessed stiffness, and can differ by 0.05 Å from its relaxed structure's. Any checks and tests that are quoted were made in another program, our DFT code, on like cells. On six nonmagnetic solutes in metals, the two programs' segregation energies differed on average by 0.005 eV (6%) in r²SCAN, and 0.006 (9%) in PBEsol and RPBE.", "segregation_energy_on_the_site_nearest_the_fault's_middle_eV": {"r2SCAN": -0.016, "PBEsol": -0.035, "RPBE": -0.009}, "agreement": "A method is within 0.01 of zero, so the sign is unsure. They span 0.026, or 130% of their mean size.", "sites": [{"height_ang": -1.19, "segregation_energy_eV": {"r2SCAN": -0.016, "PBEsol": -0.035, "RPBE": -0.009}, "r2SCAN": {"without_the_guest": {"stacking": "hexagonal", "neighbours_ang": "9 Ag at 2.905, 3 Ag at 2.912"}, "neighbours_ang": "12 Ag at 2.874", "move_off_the_site_ang": 0.0, "bader_charge_e": 1.0, "segregation_on_the_coarser_mesh_eV": -0.021}}, {"height_ang": -3.57, "segregation_energy_eV": {"r2SCAN": 0.002, "PBEsol": -0.011, "RPBE": 0.004}, "r2SCAN": {"without_the_guest": {"stacking": "cubic", "neighbours_ang": "12 Ag at 2.905"}, "neighbours_ang": "12 Ag at 2.874", "move_off_the_site_ang": 0.0, "bader_charge_e": 1.0, "segregation_on_the_coarser_mesh_eV": 0.001}}, {"height_ang": -5.94, "segregation_energy_eV": {"r2SCAN": 0.003}, "r2SCAN": {"without_the_guest": {"stacking": "cubic", "neighbours_ang": "12 Ag at 2.904"}, "neighbours_ang": "12 Ag at 2.873", "move_off_the_site_ang": 0.0, "bader_charge_e": 1.0, "segregation_on_the_coarser_mesh_eV": 0.0}}, {"height_ang": -10.68, "segregation_energy_eV": {"r2SCAN": 0.0}, "r2SCAN": {"without_the_guest": {"stacking": "cubic", "neighbours_ang": "12 Ag at 2.904"}, "neighbours_ang": "12 Ag at 2.873", "move_off_the_site_ang": 0.0, "bader_charge_e": 1.0, "segregation_on_the_coarser_mesh_eV": 0.0}}, {"height_ang": -13.05, "role": "the reference", "stands_at_eV": 0.0, "r2SCAN": {"without_the_guest": {"stacking": "cubic", "neighbours_ang": "12 Ag at 2.904"}, "neighbours_ang": "12 Ag at 2.873", "move_off_the_site_ang": 0.0, "bader_charge_e": 1.0}}], "change_in_the_fault's_energy_for_each_percent_of_those_sites_mJ_per_m2": {"about": "It's an estimate for dilute guests spread at random, with no segregation. One part sums the energies on the 6 atomic planes of Ag nearest the fault, and is uncertain by about 0.7, from the reference alone. The other is from the clean fault's energies in our DFT code under biaxial strains of ±2%, as each per cent changes the lattice by −0.044%, taken as alike along all axes.", "r2SCAN": -0.6, "its_parts": {"from_the_sites": -0.5, "from_the_lattice": -0.1}}, "relaxation_volume_at_the_reference_from_the_cell's_pressure_r2SCAN_ang3": -2.3, "clean_fault_r2SCAN": {"energy_mJ_per_m2": 19.3, "expansion_along_the_normal_ang": 0.02, "volume_for_each_site_ang3": 17.33}, "perfect_crystal_r2SCAN": {"space_group": "Fm-3m (225)", "unstrained_cell_to_which_the_indices_refer": {"a_ang": 4.106, "b_ang": 4.106, "c_ang": 4.106, "alpha": 90.0, "beta": 90.0, "gamma": 90.0}, "bulk_modulus_at_fixed_shape_and_sites_GPa": 103}, "structures_r2SCAN": {"about": "The atoms are those nearest the guest, in Å from it, with z along the fault's normal.", "cell_ang": [[8.711, -5.029, 0.0], [0.0, 10.058, 0.0], [0.0, 0.0, 26.105]], "at_a_height_of_-1.19_ang": ["Al 0.000 0.000 0.000", "Ag 1.436 0.829 -2.348", "Ag 1.437 0.830 2.347", "Ag 1.433 2.492 -0.003", "Ag 2.874 -0.005 -0.003", "Ag 0.000 -1.658 -2.348", "Ag -1.441 -2.487 -0.003", "Ag 0.000 -1.660 2.347", "Ag 1.441 -2.487 -0.003", "Ag -1.436 0.829 -2.348", "Ag -2.874 -0.005 -0.003", "Ag -1.437 0.830 2.347", "Ag -1.433 2.492 -0.003", "Ag -2.912 -1.681 2.382", "Ag 2.912 -1.681 2.382", "Ag 0.000 3.362 2.382", "Ag -2.913 -1.682 -2.385", "Ag 2.913 -1.682 -2.385", "Ag 0.000 3.364 -2.385", "Ag 0.000 0.000 4.745", "Ag 4.351 2.512 -0.004", "Ag 0.000 -5.024 -0.004", "Ag -4.351 2.512 -0.004", "Ag 2.901 3.351 2.374", "Ag 4.353 0.837 2.374", "Ag -1.452 -4.188 2.374", "Ag 1.452 -4.188 2.374", "Ag -4.353 0.837 2.374", "Ag -2.901 3.351 2.374", "Ag -1.450 -0.837 -4.743"], "at_the_reference": ["Al 0.000 0.000 0.000", "Ag 1.436 0.829 -2.344", "Ag -1.436 -0.829 2.344", "Ag 1.436 -0.829 2.344", "Ag 0.000 -1.658 -2.344", "Ag 0.000 1.658 2.344", "Ag -1.436 0.829 -2.344", "Ag 1.437 2.489 0.000", "Ag 2.874 0.000 0.000", "Ag -1.437 -2.489 0.000", "Ag 1.437 -2.489 0.000", "Ag -2.874 0.000 0.000", "Ag -1.437 2.489 0.000", "Ag 2.912 1.681 2.379", "Ag -2.912 -1.681 -2.379", "Ag 0.000 -3.363 2.379", "Ag 2.912 -1.681 -2.379", "Ag -2.912 1.681 2.379", "Ag 0.000 3.363 -2.379", "Ag -4.351 -0.836 2.367", "Ag 2.899 3.350 -2.367", "Ag -2.899 -3.350 2.367", "Ag 4.351 0.836 -2.367", "Ag -1.452 -4.186 -2.367", "Ag 2.899 -3.350 2.367", "Ag 1.452 -4.186 -2.367", "Ag 4.351 -0.836 2.367", "Ag -4.351 0.836 -2.367", "Ag -1.452 4.186 2.367", "Ag -2.899 3.350 -2.367"]}, "run_times": ["r²SCAN relaxation of the perfect crystal, in VASP (1 atoms): 360 s on 16 vCPUs (AMD EPYC).", "r²SCAN relaxation of a fault, with single points of it and of the perfect crystal, in VASP (11 atoms): 1,872 s on 32 vCPUs (AMD EPYC).", "a search of a guest's sites and forms on the learned potential PET-MAD (132 atoms): 44 s on 16 vCPUs (AMD EPYC).", "r²SCAN runs of the wide cell without a guest, in VASP, 2 runs (132 atoms): 5,568 to 11,358 s each on 32 vCPUs (AMD EPYC, Intel Xeon).", "r²SCAN relaxation and single point of a guest at one site, in VASP, 5 runs (132 atoms): 5,688 to 7,474 s each on 32 vCPUs (AMD EPYC).", "PBEsol search for the perfect crystal's volume, in VASP (1 atoms): 79 s on 16 vCPUs (AMD EPYC).", "PBEsol single points on r²SCAN's structures, in VASP, 3 runs (132 atoms): 3,326 to 5,022 s each on 32 vCPUs (AMD EPYC, Intel Xeon).", "RPBE search for the perfect crystal's volume, in VASP (1 atoms): 108 s on 16 vCPUs (AMD EPYC).", "RPBE single points on r²SCAN's structures, in VASP, 3 runs (132 atoms): 3,260 to 4,869 s each on 32 vCPUs (AMD EPYC)."]}